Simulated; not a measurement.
{"formula": "Nb2Se", "space_group": "C2/m", "property": "surface energy and work function", "of": {"face": "(1 0 0)", "termination": "Se, with 2 Nb at 0.12 Å beneath it as cut"}, "method": {"name": "r²SCAN on a slab", "program": "dft", "known_error": "In our r²SCAN tests, work functions were 0.2 eV too low on average and up to 0.7 (37 faces of 16 crystals), and five elements' mean surface energies within 21% of measurement; compounds' are untested."}, "notes": ["The surface stress is rough: in our test on one face of a metal, it went from 0.8 to 1.9 N/m with the mesh and the thickness.", "The cut breaks 18.7 Nb–Nb (2.96 to 3.56 Å) and 6.2 Nb–Se (2.83 Å) bonds per nm², for the two new faces together.", "The slab is bare and stoichiometric. A learned potential (PET-OMat) chose its cut and starting positions, from which r²SCAN relaxed it. A reconstruction may have been missed, and no other thickness was tried."], "values": {"surface_energy_J_per_m2": 0.96, "work_function_eV": 3.94, "tensile_surface_stress_averaged_over_directions_N_per_m": 0.6, "outer_atoms_move_out_from_slab_middle_A": {"Se": 0.03}}, "structure": {"cell": {"a": 14.044, "b": 3.434, "c": 9.349, "beta": 92.41}, "sites": [["Nb", "4i", 0.0849, 0, 0.3979], ["Nb", "4i", 0.2173, 0, 0.1222], ["Nb", "4i", 0.2564, 0, 0.623], ["Nb", "4i", 0.414, 0, 0.3545], ["Se", "4i", 0.14, 0, 0.8596], ["Se", "4i", 0.4235, 0, 0.8146]], "relaxed_in": "r²SCAN", "starting_structure": "a measured one from the Crystallography Open Database", "slab": {"atoms": 24, "thickness_A": 14.0, "surface_cell": {"a": 3.43, "b": 9.35, "gamma": 90.0}}}, "ground_state": {"method": "r²SCAN", "program": "dft", "energy_above_hull_meV_per_atom": 0, "magnetic_order": "none"}, "run_times": {"this_property": ["The learned potential PET-OMat, first guess at the structure, which DFT may not use (12 atoms): 11 s on 4 vCPUs (Intel Xeon).", "The learned potential PET-OMat, screening and relaxations of candidate slabs, 3 runs (at most 112 atoms): from 38 s (1 face) to 2.7 min (15 faces) on 16 vCPUs (AMD EPYC), summing to 4.0 min.", "r²SCAN relaxation in a fixed cell, 3 runs (24 atoms, cell with vacuum): from 1.7 min (44 k-points, 5 steps) to 2.1 min (55 k-points, 8 steps) on 16 vCPUs (AMD EPYC), summing to 5.7 min.", "r²SCAN single point, 6 runs: from 24 s (24 atoms, 96 k-points, cell with vacuum) to 57 s (24 atoms, 128 k-points, cell with vacuum) on 16 vCPUs (AMD EPYC), summing to 3.5 min.", "Together these used 3.6 vCPU-hours.", "These runs were for 3 cuts of its faces together."]}}